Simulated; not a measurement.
{"material": "amorphous Zn₀.₉Ge₀.₁O₁.₁ on GaN", "family": "amorphous insulators on GaN and silicon carbide", "design": {"channel": "GaN", "host": "Zn", "guest": "Ge", "share": 0.1, "nitrogen": 0}, "what": "one periodic stack of amorphous Zn₀.₉Ge₀.₁O₁.₁ and GaN(0001), with two interfaces", "formula": "Ga120Zn62Ge7H18N120O85", "method": "Quenched from the melt with the learned potential PET-MAD, and partly relaxed in r²SCAN with the channel's inner planes held. The barriers use this stack's line-up, HSE06 edges for the channel, and dielectric-dependent PBE0 edges for the vibrating glass. The channel is two mirrored halves, whose backs are capped with hydrogen and face each other across a gap.", "check_against_measurements": {"summary": "Barriers for holes were compared with 18 photoemission values from three groups, mostly of simple oxides on GaN. A change of insulator within one group's values was 0.63 eV off, against 1.03 eV for predicting no change, but among the metal oxides alone it was hardly better than predicting no change. Barriers for electrons failed the same check (1.6 eV off, no better than no change), and oxynitrides, the interface's own dipole and the other properties are unchecked.", "properties": {"barrier for holes": {"bar": "missed, with an error in a change of 0.63 eV, where 0.5 was allowed and predicting no change gives 1.03", "least_change_taken_as_resolved": "0.65 eV"}}, "failed": {"barrier for electrons": "an error in a change of 1.63 eV, against a bar of 0.50 and 1.60 for predicting no change"}}, "known_limit": "Against 12 measured cases on GaN and SiC, ten of this method's conduction edges were within about 0.8 eV, as often high as low. MgO's was about 3 eV too low, and that of an oxide of Al and Ti 1.5 eV too high. So a change in the barrier for electrons between insulators was no better than predicting none.", "caveats": ["By our own rule, a cell is partly crystallised if its cations' strongest Bragg peak is over half a perfect crystal's. Glassy ones have 0.15 to 0.4 of it, and some lie between.", "The hybrid's gaps of these glasses can miss those of real films by about 2 eV either way. Silica's is 9.9 eV against a measured 8.9 (Afanas'ev and Stesmans, 2000), and MgO's barriers on GaN are 2.3 eV for holes and 0.1 for electrons, against a measured 1.2 and 2.8 (Supardan and colleagues, 2019)."], "against_photoemission": "This very pair wasn't compared. In the check's ZnO on GaN, the barrier for holes is 0.71 eV below one group's measured value. This design may miss by another amount.", "quench_ps": 14.7, "partly_crystallised": false, "strongest_bragg_peak_of_the_cations": 0.337, "barriers_ev": {"electrons": -0.381, "holes": 0.631}, "r2scan_gap_at_one_k_point_ev": 1.821, "largest_force_left_ev_angstrom": 0.065, "structure_from_learned_potential": {"lattice_angstrom": [[9.567, 5.524, 0.0], [-9.567, 5.524, 0.0], [0.0, 0.0, 49.193]], "sites_fractional": [["Ga", 0.0005, 0.502, 0.5702], ["Ga", 0.1694, 0.8355, 0.5699], ["Ga", 0.0019, 0.0031, 0.5708], ["Ga", 0.1677, 0.3345, 0.5705], ["Ga", 0.3357, 0.6658, 0.5717], ["Ga", 0.3372, 0.1697, 0.571], ["Ga", 0.5042, 0.5027, 0.5686], ["Ga", 0.6686, 0.8352, 0.5706], ["Ga", 0.504, 0.0021, 0.5716], ["Ga", 0.6661, 0.3337, 0.5697], ["Ga", 0.8327, 0.669, 0.5696], ["Ga", 0.8365, 0.1691, 0.5694], ["N", 0.1689, 0.6681, 0.5579], ["N", 0.3362, 0.002, 0.5579], ["N", 0.1691, 0.1682, 0.5579], ["N", 0.3342, 0.5001, 0.5573], ["N", 0.5003, 0.8338, 0.5582], ["N", 0.5006, 0.3336, 0.5567], ["N", 0.669, 0.6703, 0.5563], ["N", 0.8361, 0.0022, 0.5572], ["N", 0.6691, 0.168, 0.5572], ["N", 0.8343, 0.5019, 0.5573], ["N", 0.0024, 0.8362, 0.5577], ["N", 0.0028, 0.3368, 0.5574], ["Ga", 0.1673, 0.6668, 0.5179], ["Ga", 0.3341, 0.0005, 0.518], ["Ga", 0.1671, 0.1669, 0.5179], ["Ga", 0.3332, 0.5002, 0.5177], ["Ga", 0.4999, 0.8333, 0.5182], ["Ga", 0.4998, 0.333, 0.5173], ["Ga", 0.6671, 0.6675, 0.5172], ["Ga", 0.8337, 1.0, 0.5176], ["Ga", 0.6666, 0.1665, 0.5176], ["Ga", 0.8334, 0.5001, 0.5176], ["Ga", 0.0004, 0.8339, 0.5177], ["Ga", 0.0005, 0.3339, 0.5176], ["N", 0.0, 0.5, 0.5045], ["N", 0.1667, 0.8333, 0.5045], ["N", 0.0, 0.0, 0.5045], ["N", 0.1667, 0.3333, 0.5045], ["N", 0.3333, 0.6667, 0.5045], ["N", 0.3333, 0.1667, 0.5045], ["N", 0.5, 0.5, 0.5045], ["N", 0.6667, 0.8333, 0.5045], ["N", 0.5, 0.0, 0.5045], ["N", 0.6667, 0.3333, 0.5045], ["N", 0.8333, 0.6667, 0.5045], ["N", 0.8333, 0.1667, 0.5045], ["Ga", 0.0, 0.5, 0.4648], ["Ga", 0.1667, 0.8333, 0.4648], ["Ga", 0.0, 0.0, 0.4648], ["Ga", 0.1667, 0.3333, 0.4648], ["Ga", 0.3333, 0.6667, 0.4648], ["Ga", 0.3333, 0.1667, 0.4648], ["Ga", 0.5, 0.5, 0.4648], ["Ga", 0.6667, 0.8333, 0.4648], ["Ga", 0.5, 0.0, 0.4648], ["Ga", 0.6667, 0.3333, 0.4648], ["Ga", 0.8333, 0.6667, 0.4648], ["Ga", 0.8333, 0.1667, 0.4648], ["N", 0.1667, 0.6667, 0.4517], ["N", 0.3333, 1.0, 0.4517], ["N", 0.1667, 0.1667, 0.4517], ["N", 0.3333, 0.5, 0.4517], ["N", 0.5, 0.8333, 0.4517], ["N", 0.5, 0.3333, 0.4517], ["N", 0.6667, 0.6667, 0.4517], ["N", 0.8333, 1.0, 0.4517], ["N", 0.6667, 0.1667, 0.4517], ["N", 0.8333, 0.5, 0.4517], ["N", 0.0, 0.8333, 0.4517], ["N", 1.0, 0.3333, 0.4517], ["Ga", 0.1667, 0.6667, 0.412], ["Ga", 0.3333, 1.0, 0.412], ["Ga", 0.1667, 0.1667, 0.412], ["Ga", 0.3333, 0.5, 0.412], ["Ga", 0.5, 0.8333, 0.412], ["Ga", 0.5, 0.3333, 0.412], ["Ga", 0.6667, 0.6667, 0.412], ["Ga", 0.8333, 1.0, 0.412], ["Ga", 0.6667, 0.1667, 0.412], ["Ga", 0.8333, 0.5, 0.412], ["Ga", 0.0, 0.8333, 0.412], ["Ga", 1.0, 0.3333, 0.412], ["N", 0.0, 0.5, 0.399], ["N", 0.1667, 0.8333, 0.399], ["N", 0.0, 0.0, 0.399], ["N", 0.1667, 0.3333, 0.399], ["N", 0.3333, 0.6667, 0.399], ["N", 0.3333, 0.1667, 0.399], ["N", 0.5, 0.5, 0.399], ["N", 0.6667, 0.8333, 0.399], ["N", 0.5, 0.0, 0.399], ["N", 0.6667, 0.3333, 0.399], ["N", 0.8333, 0.6667, 0.399], ["N", 0.8333, 0.1667, 0.399], ["Ga", 0.0, 0.5, 0.3592], ["Ga", 0.1667, 0.8333, 0.3592], ["Ga", 0.0, 0.0, 0.3592], ["Ga", 0.1667, 0.3333, 0.3592], ["Ga", 0.3333, 0.6667, 0.3592], ["Ga", 0.3333, 0.1667, 0.3592], ["Ga", 0.5, 0.5, 0.3592], ["Ga", 0.6667, 0.8333, 0.3592], ["Ga", 0.5, 0.0, 0.3592], ["Ga", 0.6667, 0.3333, 0.3592], ["Ga", 0.8333, 0.6667, 0.3592], ["Ga", 0.8333, 0.1667, 0.3592], ["N", 0.1667, 0.6667, 0.3462], ["N", 0.3333, 1.0, 0.3462], ["N", 0.1667, 0.1667, 0.3462], ["N", 0.3333, 0.5, 0.3462], ["N", 0.5, 0.8333, 0.3462], ["N", 0.5, 0.3333, 0.3462], ["N", 0.6667, 0.6667, 0.3462], ["N", 0.8333, 1.0, 0.3462], ["N", 0.6667, 0.1667, 0.3462], ["N", 0.8333, 0.5, 0.3462], ["N", 0.0, 0.8333, 0.3462], ["N", 1.0, 0.3333, 0.3462], ["H", 0.3333, 1.0, 0.3254], ["H", 0.1667, 0.1667, 0.3254], ["H", 0.3333, 0.5, 0.3254], ["H", 0.5, 0.8333, 0.3254], ["H", 0.6667, 0.6667, 0.3254], ["H", 0.6667, 0.1667, 0.3254], ["H", 0.8333, 0.5, 0.3254], ["H", 0.0, 0.8333, 0.3254], ["H", 1.0, 0.3333, 0.3254], ["Ga", 0.9994, 0.4973, 0.9992], ["Ga", 0.1657, 0.83, 0.0004], ["Ga", 0.9985, 0.9979, 0.0009], ["Ga", 0.1666, 0.3302, 0.0012], ["Ga", 0.3315, 0.6652, 0.0009], ["Ga", 0.3296, 0.1635, 0.0008], ["Ga", 0.4987, 0.5015, 0.0004], ["Ga", 0.6664, 0.8328, 0.9991], ["Ga", 0.5004, 0.9982, 0.9996], ["Ga", 0.6646, 0.3319, 0.0001], ["Ga", 0.8307, 0.6644, 0.0001], ["Ga", 0.8355, 0.1688, 0.9985], ["N", 0.164, 0.6634, 0.0133], ["N", 0.3339, 0.998, 0.0129], ["N", 0.1649, 0.163, 0.014], ["N", 0.3326, 0.4991, 0.0136], ["N", 0.5003, 0.8327, 0.0128], ["N", 0.4981, 0.3327, 0.0127], ["N", 0.6661, 0.6671, 0.0129], ["N", 0.8314, 0.0005, 0.0124], ["N", 0.667, 0.166, 0.0121], ["N", 0.8319, 0.4979, 0.0126], ["N", 0.9981, 0.8299, 0.0132], ["N", 0.9994, 0.332, 0.0129], ["Ga", 0.1661, 0.666, 0.0528], ["Ga", 0.3337, 0.9996, 0.0527], ["Ga", 0.1665, 0.1662, 0.0533], ["Ga", 0.3334, 0.5, 0.053], ["Ga", 0.5004, 0.8335, 0.0526], ["Ga", 0.5, 0.3334, 0.0527], ["Ga", 0.6668, 0.6671, 0.0527], ["Ga", 0.8329, 0.0003, 0.0524], ["Ga", 0.6671, 0.1665, 0.0523], ["Ga", 0.8336, 0.4999, 0.0525], ["Ga", 0.9999, 0.8328, 0.0528], ["Ga", 0.9996, 0.3331, 0.0526], ["N", 0.0, 0.5, 0.0658], ["N", 0.1667, 0.8333, 0.0658], ["N", 0.0, 0.0, 0.0658], ["N", 0.1667, 0.3333, 0.0658], ["N", 0.3333, 0.6667, 0.0658], ["N", 0.3333, 0.1667, 0.0658], ["N", 0.5, 0.5, 0.0658], ["N", 0.6667, 0.8333, 0.0658], ["N", 0.5, 0.0, 0.0658], ["N", 0.6667, 0.3333, 0.0658], ["N", 0.8333, 0.6667, 0.0658], ["N", 0.8333, 0.1667, 0.0658], ["Ga", 0.0, 0.5, 0.1056], ["Ga", 0.1667, 0.8333, 0.1056], ["Ga", 0.0, 0.0, 0.1056], ["Ga", 0.1667, 0.3333, 0.1056], ["Ga", 0.3333, 0.6667, 0.1056], ["Ga", 0.3333, 0.1667, 0.1056], ["Ga", 0.5, 0.5, 0.1056], ["Ga", 0.6667, 0.8333, 0.1056], ["Ga", 0.5, 0.0, 0.1056], ["Ga", 0.6667, 0.3333, 0.1056], ["Ga", 0.8333, 0.6667, 0.1056], ["Ga", 0.8333, 0.1667, 0.1056], ["N", 0.1667, 0.6667, 0.1186], ["N", 0.3333, 1.0, 0.1186], ["N", 0.1667, 0.1667, 0.1186], ["N", 0.3333, 0.5, 0.1186], ["N", 0.5, 0.8333, 0.1186], ["N", 0.5, 0.3333, 0.1186], ["N", 0.6667, 0.6667, 0.1186], ["N", 0.8333, 1.0, 0.1186], ["N", 0.6667, 0.1667, 0.1186], ["N", 0.8333, 0.5, 0.1186], ["N", 0.0, 0.8333, 0.1186], ["N", 1.0, 0.3333, 0.1186], ["Ga", 0.1667, 0.6667, 0.1584], ["Ga", 0.3333, 1.0, 0.1584], ["Ga", 0.1667, 0.1667, 0.1584], ["Ga", 0.3333, 0.5, 0.1584], ["Ga", 0.5, 0.8333, 0.1584], ["Ga", 0.5, 0.3333, 0.1584], ["Ga", 0.6667, 0.6667, 0.1584], ["Ga", 0.8333, 1.0, 0.1584], ["Ga", 0.6667, 0.1667, 0.1584], ["Ga", 0.8333, 0.5, 0.1584], ["Ga", 0.0, 0.8333, 0.1584], ["Ga", 1.0, 0.3333, 0.1584], ["N", 0.0, 0.5, 0.1714], ["N", 0.1667, 0.8333, 0.1714], ["N", 0.0, 0.0, 0.1714], ["N", 0.1667, 0.3333, 0.1714], ["N", 0.3333, 0.6667, 0.1714], ["N", 0.3333, 0.1667, 0.1714], ["N", 0.5, 0.5, 0.1714], ["N", 0.6667, 0.8333, 0.1714], ["N", 0.5, 0.0, 0.1714], ["N", 0.6667, 0.3333, 0.1714], ["N", 0.8333, 0.6667, 0.1714], ["N", 0.8333, 0.1667, 0.1714], ["Ga", 0.0, 0.5, 0.2112], ["Ga", 0.1667, 0.8333, 0.2112], ["Ga", 0.0, 0.0, 0.2112], ["Ga", 0.1667, 0.3333, 0.2112], ["Ga", 0.3333, 0.6667, 0.2112], ["Ga", 0.3333, 0.1667, 0.2112], ["Ga", 0.5, 0.5, 0.2112], ["Ga", 0.6667, 0.8333, 0.2112], ["Ga", 0.5, 0.0, 0.2112], ["Ga", 0.6667, 0.3333, 0.2112], ["Ga", 0.8333, 0.6667, 0.2112], ["Ga", 0.8333, 0.1667, 0.2112], ["N", 0.1667, 0.6667, 0.2242], ["N", 0.3333, 1.0, 0.2242], ["N", 0.1667, 0.1667, 0.2242], ["N", 0.3333, 0.5, 0.2242], ["N", 0.5, 0.8333, 0.2242], ["N", 0.5, 0.3333, 0.2242], ["N", 0.6667, 0.6667, 0.2242], ["N", 0.8333, 1.0, 0.2242], ["N", 0.6667, 0.1667, 0.2242], ["N", 0.8333, 0.5, 0.2242], ["N", 0.0, 0.8333, 0.2242], ["N", 1.0, 0.3333, 0.2242], ["H", 0.3333, 1.0, 0.2449], ["H", 0.1667, 0.1667, 0.2449], ["H", 0.3333, 0.5, 0.2449], ["H", 0.5, 0.8333, 0.2449], ["H", 0.6667, 0.6667, 0.2449], ["H", 0.6667, 0.1667, 0.2449], ["H", 0.8333, 0.5, 0.2449], ["H", 0.0, 0.8333, 0.2449], ["H", 1.0, 0.3333, 0.2449], ["O", 0.1237, 0.645, 0.6619], ["O", 0.7952, 0.2715, 0.6543], ["Zn", 0.494, 0.8223, 0.9446], ["O", 0.3196, 0.9273, 0.6613], ["Zn", 0.517, 0.2954, 0.829], ["O", 0.9921, 0.4902, 0.9615], ["Zn", 0.4936, 0.3352, 0.9474], ["Zn", 0.3425, 0.006, 0.6241], ["O", 0.4956, 0.9089, 0.8075], ["O", 0.8903, 0.1905, 0.7174], ["O", 0.8335, 0.2755, 0.862], ["Zn", 0.6676, 0.1661, 0.9437], ["O", 0.4231, 0.7604, 0.9082], ["O", 0.6638, 0.3362, 0.6073], ["O", 0.8384, 0.1758, 0.96], ["O", 0.3707, 0.0991, 0.7088], ["O", 0.1548, 0.1218, 0.731], ["Zn", 0.9895, 0.6522, 0.7932], ["Zn", 0.9585, 0.6364, 0.7283], ["O", 0.5968, 0.7942, 0.7171], ["Zn", 0.7796, 0.0729, 0.7746], ["O", 0.6143, 0.5634, 0.7565], ["Zn", 0.7062, 0.3525, 0.6762], ["O", 0.0488, 0.9958, 0.8033], ["O", 0.5834, 0.7144, 0.8236], ["Zn", 0.3208, 0.7408, 0.7925], ["O", 0.803, 0.6523, 0.7143], ["O", 0.3182, 0.6415, 0.6091], ["Zn", 0.1226, 0.385, 0.7914], ["Zn", 0.9823, 0.0846, 0.8289], ["Zn", 0.8288, 0.0032, 0.6236], ["O", 0.6839, 0.8396, 0.6076], ["Zn", 0.9991, 0.8328, 0.6225], ["O", 0.1734, 0.7823, 0.8065], ["Zn", 0.3539, 0.2584, 0.6795], ["O", 0.8371, 0.0154, 0.6646], ["O", 0.9691, 0.6903, 0.8605], ["O", 0.1653, 0.828, 0.9627], ["O", 0.411, 0.3237, 0.9135], ["O", 0.9398, 0.5373, 0.7616], ["O", 0.5661, 0.3389, 0.8669], ["Ge", 0.9728, 0.6904, 0.8961], ["Zn", 0.6297, 0.4548, 0.7281], ["Zn", 0.6966, 0.1721, 0.7231], ["Zn", 0.9951, 0.3403, 0.6264], ["O", 0.3028, 0.5713, 0.6958], ["O", 0.6225, 0.6482, 0.9045], ["Zn", 0.33, 0.4935, 0.9459], ["Zn", 0.6686, 0.6686, 0.9418], ["O", 0.4387, 0.3993, 0.7092], ["Zn", 0.9974, 0.996, 0.6696], ["O", 0.7821, 0.9846, 0.8088], ["O", 0.1812, 0.1244, 0.6632], ["Zn", 0.1351, 0.8139, 0.6785], ["Zn", 0.0026, 0.832, 0.9485], ["O", 0.0738, 0.3652, 0.6641], ["O", 0.995, 0.9915, 0.9635], ["O", 0.6498, 0.1945, 0.9059], ["Zn", 0.1748, 0.1631, 0.9428], ["Ge", 0.2305, 0.0093, 0.7318], ["O", 0.3414, 0.1733, 0.6092], ["Zn", 0.9855, 0.3744, 0.7401], ["Zn", 0.6609, 0.8774, 0.6827], ["O", 0.3313, 0.6653, 0.9635], ["Zn", 0.5172, 0.3572, 0.6289], ["O", 0.1609, 0.3288, 0.6088], ["O", 0.8382, 0.5232, 0.9072], ["O", 0.5064, 0.2111, 0.6628], ["Zn", 0.4626, 0.5524, 0.6822], ["Zn", 0.2715, 0.5669, 0.887], ["O", 0.1286, 0.7089, 0.909], ["O", 0.033, 0.1492, 0.9189], ["O", 0.8436, 0.1721, 0.6074], ["O", 0.1198, 0.8423, 0.7181], ["O", 0.5101, 0.0199, 0.6088], ["Zn", 0.2078, 0.981, 0.7985], ["O", 0.6591, 0.3314, 0.9615], ["Zn", 0.8318, 0.4943, 0.9463], ["Zn", 0.1812, 0.1792, 0.6262], ["Zn", 0.7859, 0.6665, 0.6759], ["O", 0.7188, 0.5007, 0.6538], ["Zn", 0.8251, 0.3726, 0.7871], ["Zn", 0.7444, 0.367, 0.8821], ["Zn", 0.5082, 0.4715, 0.8866], ["Zn", 0.0301, 0.3114, 0.9379], ["Ge", 0.4498, 0.0559, 0.6816], ["Zn", 0.1613, 0.6302, 0.9416], ["O", 0.825, 0.6602, 0.9618], ["O", 0.9534, 0.8256, 0.9107], ["Ge", 0.4228, 0.5528, 0.8279], ["O", 0.8284, 0.931, 0.7549], ["Zn", 0.6022, 0.8003, 0.8909], ["O", 0.9189, 0.9482, 0.857], ["O", 0.1694, 0.8355, 0.6087], ["Zn", 0.3212, 0.8529, 0.8951], ["O", 0.5753, 0.0193, 0.6949], ["O", 0.6311, 0.7036, 0.6644], ["Ge", 0.1356, 0.5216, 0.6823], ["O", 0.3966, 0.1028, 0.816], ["O", 0.9729, 0.8141, 0.662], ["O", 0.2914, 0.5578, 0.8077], ["O", 0.3313, 0.0169, 0.9087], ["O", 0.3085, 0.0287, 0.7634], ["O", 0.5134, 0.5104, 0.6058], ["O", 0.9199, 0.2713, 0.7745], ["O", 0.0546, 0.2816, 0.8269], ["Ge", 0.9876, 0.3786, 0.8435], ["Zn", 0.3278, 0.9917, 0.9465], ["O", 0.6662, 0.8325, 0.9609], ["Zn", 0.3902, 0.9557, 0.8353], ["O", 0.006, 0.0067, 0.6095], ["O", 0.9956, 0.5037, 0.6088], ["Zn", 0.3404, 0.4917, 0.6237], ["Zn", 0.8953, 0.787, 0.8399], ["O", 0.3107, 0.8076, 0.8579], ["Zn", 0.9417, 0.9903, 0.8943], ["O", 0.0489, 0.522, 0.7127], ["Zn", 0.8437, 0.0101, 0.9438], ["Zn", 0.1761, 0.6713, 0.6238], ["Zn", 0.7095, 0.7373, 0.7368], ["O", 0.4759, 0.4388, 0.8149], ["O", 0.637, 0.3249, 0.7941], ["O", 0.9636, 0.4743, 0.817], ["Zn", 0.648, 0.5214, 0.7917], ["O", 0.3936, 0.5279, 0.8631], ["Zn", 0.5076, 0.1249, 0.7808], ["O", 0.1764, 0.3225, 0.9643], ["Zn", 0.8294, 0.5027, 0.6236], ["O", 0.111, 0.516, 0.8631], ["O", 0.3479, 0.7555, 0.7542], ["O", 0.6217, 0.934, 0.86], ["O", 0.3276, 0.1589, 0.9629], ["O", 0.1874, 0.4799, 0.9212], ["Zn", 0.8888, 0.2066, 0.6779], ["Zn", 0.129, 0.6814, 0.8436], ["O", 0.8324, 0.673, 0.6075], ["O", 0.6172, 0.0672, 0.7568], ["O", 0.3954, 0.4098, 0.6525], ["Ge", 0.6207, 0.8884, 0.8261], ["Zn", 0.2857, 0.3331, 0.7332], ["Zn", 0.2793, 0.5936, 0.7346], ["Zn", 0.6731, 0.1743, 0.6242], ["Zn", 0.4624, 0.194, 0.8958], ["Zn", 0.8716, 0.8667, 0.7877], ["O", 0.757, 0.9739, 0.9078], ["O", 0.1868, 0.4072, 0.7518], ["O", 0.7018, 0.3413, 0.7148], ["O", 0.5032, 0.9973, 0.961], ["Zn", 0.6583, 0.6732, 0.6255], ["O", 0.8369, 0.6906, 0.8045], ["Zn", 0.7306, 0.0996, 0.884], ["Zn", 0.5225, 0.8828, 0.7388], ["Zn", 0.9645, 0.0803, 0.7334], ["O", 0.4997, 0.5074, 0.9623]]}, "structure_after_r2scan": {"lattice_angstrom": [[9.567, 5.524, 0.0], [-9.567, 5.524, 0.0], [0.0, 0.0, 49.193]], "sites_fractional": [["Ga", 0.9987, 0.5018, 0.5703], ["Ga", 0.1677, 0.8355, 0.57], ["Ga", 0.0004, 0.0029, 0.5708], ["Ga", 0.1661, 0.3343, 0.5705], ["Ga", 0.3339, 0.6657, 0.5717], ["Ga", 0.3356, 0.1697, 0.5711], ["Ga", 0.5027, 0.5026, 0.5687], ["Ga", 0.6672, 0.8349, 0.5707], ["Ga", 0.5022, 0.002, 0.5717], ["Ga", 0.6644, 0.3337, 0.5698], ["Ga", 0.8313, 0.6687, 0.5698], ["Ga", 0.8348, 0.1688, 0.5696], ["N", 0.1674, 0.6681, 0.558], ["N", 0.3348, 0.0021, 0.558], ["N", 0.1676, 0.168, 0.5579], ["N", 0.3328, 0.5002, 0.5573], ["N", 0.4989, 0.8338, 0.5583], ["N", 0.4992, 0.3337, 0.5568], ["N", 0.6677, 0.6701, 0.5564], ["N", 0.8349, 0.0021, 0.5573], ["N", 0.6675, 0.1679, 0.5573], ["N", 0.8327, 0.5018, 0.5573], ["N", 0.0008, 0.836, 0.5577], ["N", 0.0011, 0.3367, 0.5574], ["Ga", 0.1671, 0.6669, 0.518], ["Ga", 0.334, 0.0006, 0.5181], ["Ga", 0.167, 0.1669, 0.518], ["Ga", 0.333, 0.5002, 0.5177], ["Ga", 0.4997, 0.8334, 0.5183], ["Ga", 0.4997, 0.333, 0.5174], ["Ga", 0.667, 0.6675, 0.5172], ["Ga", 0.8336, 0.0, 0.5177], ["Ga", 0.6665, 0.1665, 0.5177], ["Ga", 0.8332, 0.5002, 0.5177], ["Ga", 0.0002, 0.8339, 0.5178], ["Ga", 0.0003, 0.3339, 0.5176], ["N", 0.0, 0.5, 0.5045], ["N", 0.1667, 0.8333, 0.5045], ["N", 0.0, 0.0, 0.5045], ["N", 0.1667, 0.3333, 0.5045], ["N", 0.3333, 0.6667, 0.5045], ["N", 0.3333, 0.1667, 0.5045], ["N", 0.5, 0.5, 0.5045], ["N", 0.6667, 0.8333, 0.5045], ["N", 0.5, 0.0, 0.5045], ["N", 0.6667, 0.3333, 0.5045], ["N", 0.8333, 0.6667, 0.5045], ["N", 0.8333, 0.1667, 0.5045], ["Ga", 0.0, 0.5, 0.4648], ["Ga", 0.1667, 0.8333, 0.4648], ["Ga", 0.0, 0.0, 0.4648], ["Ga", 0.1667, 0.3333, 0.4648], ["Ga", 0.3333, 0.6667, 0.4648], ["Ga", 0.3333, 0.1667, 0.4648], ["Ga", 0.5, 0.5, 0.4648], ["Ga", 0.6667, 0.8333, 0.4648], ["Ga", 0.5, 0.0, 0.4648], ["Ga", 0.6667, 0.3333, 0.4648], ["Ga", 0.8333, 0.6667, 0.4648], ["Ga", 0.8333, 0.1667, 0.4648], ["N", 0.1667, 0.6667, 0.4517], ["N", 0.3333, 1.0, 0.4517], ["N", 0.1667, 0.1667, 0.4517], ["N", 0.3333, 0.5, 0.4517], ["N", 0.5, 0.8333, 0.4517], ["N", 0.5, 0.3333, 0.4517], ["N", 0.6667, 0.6667, 0.4517], ["N", 0.8333, 1.0, 0.4517], ["N", 0.6667, 0.1667, 0.4517], ["N", 0.8333, 0.5, 0.4517], ["N", 0.0, 0.8333, 0.4517], ["N", 1.0, 0.3333, 0.4517], ["Ga", 0.1667, 0.6667, 0.412], ["Ga", 0.3333, 1.0, 0.412], ["Ga", 0.1667, 0.1667, 0.412], ["Ga", 0.3333, 0.5, 0.412], ["Ga", 0.5, 0.8333, 0.412], ["Ga", 0.5, 0.3333, 0.412], ["Ga", 0.6667, 0.6667, 0.412], ["Ga", 0.8333, 1.0, 0.412], ["Ga", 0.6667, 0.1667, 0.412], ["Ga", 0.8333, 0.5, 0.412], ["Ga", 0.0, 0.8333, 0.412], ["Ga", 1.0, 0.3333, 0.412], ["N", 0.0, 0.5, 0.399], ["N", 0.1667, 0.8333, 0.399], ["N", 0.0, 0.0, 0.399], ["N", 0.1667, 0.3333, 0.399], ["N", 0.3333, 0.6667, 0.399], ["N", 0.3333, 0.1667, 0.399], ["N", 0.5, 0.5, 0.399], ["N", 0.6667, 0.8333, 0.399], ["N", 0.5, 0.0, 0.399], ["N", 0.6667, 0.3333, 0.399], ["N", 0.8333, 0.6667, 0.399], ["N", 0.8333, 0.1667, 0.399], ["Ga", 0.0, 0.5, 0.3592], ["Ga", 0.1667, 0.8333, 0.3592], ["Ga", 0.0, 0.0, 0.3592], ["Ga", 0.1667, 0.3333, 0.3592], ["Ga", 0.3333, 0.6667, 0.3592], ["Ga", 0.3333, 0.1667, 0.3592], ["Ga", 0.5, 0.5, 0.3592], ["Ga", 0.6667, 0.8333, 0.3592], ["Ga", 0.5, 0.0, 0.3592], ["Ga", 0.6667, 0.3333, 0.3592], ["Ga", 0.8333, 0.6667, 0.3592], ["Ga", 0.8333, 0.1667, 0.3592], ["N", 0.1667, 0.6667, 0.3462], ["N", 0.3333, 1.0, 0.3462], ["N", 0.1667, 0.1667, 0.3462], ["N", 0.3333, 0.5, 0.3462], ["N", 0.5, 0.8333, 0.3462], ["N", 0.5, 0.3333, 0.3462], ["N", 0.6667, 0.6667, 0.3462], ["N", 0.8333, 1.0, 0.3462], ["N", 0.6667, 0.1667, 0.3462], ["N", 0.8333, 0.5, 0.3462], ["N", 0.0, 0.8333, 0.3462], ["N", 1.0, 0.3333, 0.3462], ["H", 0.3333, 1.0, 0.3254], ["H", 0.1667, 0.1667, 0.3254], ["H", 0.3333, 0.5, 0.3254], ["H", 0.5, 0.8333, 0.3254], ["H", 0.6667, 0.6667, 0.3254], ["H", 0.6667, 0.1667, 0.3254], ["H", 0.8333, 0.5, 0.3254], ["H", 0.0, 0.8333, 0.3254], ["H", 1.0, 0.3333, 0.3254], ["Ga", 0.0002, 0.4975, 0.9993], ["Ga", 0.166, 0.8297, 0.0003], ["Ga", 0.9992, 0.9979, 0.0003], ["Ga", 0.1679, 0.3293, 0.0006], ["Ga", 0.332, 0.6654, 0.001], ["Ga", 0.3295, 0.163, 0.0005], ["Ga", 0.4995, 0.5016, 0.0003], ["Ga", 0.6671, 0.8327, 0.9991], ["Ga", 0.5012, 0.9983, 0.9996], ["Ga", 0.6656, 0.3321, 1.0], ["Ga", 0.8317, 0.6647, 0.9999], ["Ga", 0.8367, 0.1687, 0.9984], ["N", 0.1646, 0.6637, 0.0134], ["N", 0.3345, 0.9979, 0.0128], ["N", 0.1653, 0.1626, 0.0139], ["N", 0.3332, 0.499, 0.0135], ["N", 0.5012, 0.833, 0.0129], ["N", 0.4989, 0.3325, 0.0125], ["N", 0.667, 0.667, 0.0129], ["N", 0.8321, 0.0006, 0.0124], ["N", 0.6683, 0.1663, 0.0121], ["N", 0.8327, 0.498, 0.0126], ["N", 0.999, 0.8301, 0.0131], ["N", 0.0011, 0.3321, 0.0127], ["Ga", 0.1661, 0.6661, 0.0528], ["Ga", 0.3336, 0.9996, 0.0526], ["Ga", 0.1664, 0.1661, 0.053], ["Ga", 0.3333, 0.4998, 0.0529], ["Ga", 0.5006, 0.8335, 0.0526], ["Ga", 0.4999, 0.3334, 0.0525], ["Ga", 0.6669, 0.6671, 0.0526], ["Ga", 0.8331, 0.0004, 0.0523], ["Ga", 0.6672, 0.1665, 0.0522], ["Ga", 0.8336, 0.5, 0.0524], ["Ga", 0.9999, 0.8329, 0.0527], ["Ga", 1.0, 0.3331, 0.0524], ["N", 0.0, 0.5, 0.0658], ["N", 0.1667, 0.8333, 0.0658], ["N", 0.0, 0.0, 0.0658], ["N", 0.1667, 0.3333, 0.0658], ["N", 0.3333, 0.6667, 0.0658], ["N", 0.3333, 0.1667, 0.0658], ["N", 0.5, 0.5, 0.0658], ["N", 0.6667, 0.8333, 0.0658], ["N", 0.5, 0.0, 0.0658], ["N", 0.6667, 0.3333, 0.0658], ["N", 0.8333, 0.6667, 0.0658], ["N", 0.8333, 0.1667, 0.0658], ["Ga", 0.0, 0.5, 0.1056], ["Ga", 0.1667, 0.8333, 0.1056], ["Ga", 0.0, 0.0, 0.1056], ["Ga", 0.1667, 0.3333, 0.1056], ["Ga", 0.3333, 0.6667, 0.1056], ["Ga", 0.3333, 0.1667, 0.1056], ["Ga", 0.5, 0.5, 0.1056], ["Ga", 0.6667, 0.8333, 0.1056], ["Ga", 0.5, 0.0, 0.1056], ["Ga", 0.6667, 0.3333, 0.1056], ["Ga", 0.8333, 0.6667, 0.1056], ["Ga", 0.8333, 0.1667, 0.1056], ["N", 0.1667, 0.6667, 0.1186], ["N", 0.3333, 1.0, 0.1186], ["N", 0.1667, 0.1667, 0.1186], ["N", 0.3333, 0.5, 0.1186], ["N", 0.5, 0.8333, 0.1186], ["N", 0.5, 0.3333, 0.1186], ["N", 0.6667, 0.6667, 0.1186], ["N", 0.8333, 1.0, 0.1186], ["N", 0.6667, 0.1667, 0.1186], ["N", 0.8333, 0.5, 0.1186], ["N", 0.0, 0.8333, 0.1186], ["N", 1.0, 0.3333, 0.1186], ["Ga", 0.1667, 0.6667, 0.1584], ["Ga", 0.3333, 1.0, 0.1584], ["Ga", 0.1667, 0.1667, 0.1584], ["Ga", 0.3333, 0.5, 0.1584], ["Ga", 0.5, 0.8333, 0.1584], ["Ga", 0.5, 0.3333, 0.1584], ["Ga", 0.6667, 0.6667, 0.1584], ["Ga", 0.8333, 1.0, 0.1584], ["Ga", 0.6667, 0.1667, 0.1584], ["Ga", 0.8333, 0.5, 0.1584], ["Ga", 0.0, 0.8333, 0.1584], ["Ga", 1.0, 0.3333, 0.1584], ["N", 0.0, 0.5, 0.1714], ["N", 0.1667, 0.8333, 0.1714], ["N", 0.0, 0.0, 0.1714], ["N", 0.1667, 0.3333, 0.1714], ["N", 0.3333, 0.6667, 0.1714], ["N", 0.3333, 0.1667, 0.1714], ["N", 0.5, 0.5, 0.1714], ["N", 0.6667, 0.8333, 0.1714], ["N", 0.5, 0.0, 0.1714], ["N", 0.6667, 0.3333, 0.1714], ["N", 0.8333, 0.6667, 0.1714], ["N", 0.8333, 0.1667, 0.1714], ["Ga", 0.0, 0.5, 0.2112], ["Ga", 0.1667, 0.8333, 0.2112], ["Ga", 0.0, 0.0, 0.2112], ["Ga", 0.1667, 0.3333, 0.2112], ["Ga", 0.3333, 0.6667, 0.2112], ["Ga", 0.3333, 0.1667, 0.2112], ["Ga", 0.5, 0.5, 0.2112], ["Ga", 0.6667, 0.8333, 0.2112], ["Ga", 0.5, 0.0, 0.2112], ["Ga", 0.6667, 0.3333, 0.2112], ["Ga", 0.8333, 0.6667, 0.2112], ["Ga", 0.8333, 0.1667, 0.2112], ["N", 0.1667, 0.6667, 0.2242], ["N", 0.3333, 1.0, 0.2242], ["N", 0.1667, 0.1667, 0.2242], ["N", 0.3333, 0.5, 0.2242], ["N", 0.5, 0.8333, 0.2242], ["N", 0.5, 0.3333, 0.2242], ["N", 0.6667, 0.6667, 0.2242], ["N", 0.8333, 1.0, 0.2242], ["N", 0.6667, 0.1667, 0.2242], ["N", 0.8333, 0.5, 0.2242], ["N", 0.0, 0.8333, 0.2242], ["N", 1.0, 0.3333, 0.2242], ["H", 0.3333, 1.0, 0.2449], ["H", 0.1667, 0.1667, 0.2449], ["H", 0.3333, 0.5, 0.2449], ["H", 0.5, 0.8333, 0.2449], ["H", 0.6667, 0.6667, 0.2449], ["H", 0.6667, 0.1667, 0.2449], ["H", 0.8333, 0.5, 0.2449], ["H", 0.0, 0.8333, 0.2449], ["H", 1.0, 0.3333, 0.2449], ["O", 0.1155, 0.6432, 0.6617], ["O", 0.7908, 0.2737, 0.6543], ["Zn", 0.4965, 0.8231, 0.9448], ["O", 0.3115, 0.9261, 0.6617], ["Zn", 0.5123, 0.2856, 0.8294], ["O", 0.9933, 0.4908, 0.9616], ["Zn", 0.4976, 0.3357, 0.9479], ["Zn", 0.3385, 0.0067, 0.6245], ["O", 0.4969, 0.8916, 0.8074], ["O", 0.8832, 0.1897, 0.7172], ["O", 0.8281, 0.2686, 0.8615], ["Zn", 0.6702, 0.1647, 0.9438], ["O", 0.4231, 0.7579, 0.9086], ["O", 0.6605, 0.3361, 0.6073], ["O", 0.8414, 0.1756, 0.9598], ["O", 0.3649, 0.0943, 0.7097], ["O", 0.149, 0.1205, 0.7312], ["Zn", 0.9833, 0.6355, 0.7934], ["Zn", 0.9498, 0.6277, 0.7284], ["O", 0.5977, 0.7969, 0.7176], ["Zn", 0.7683, 0.0569, 0.7749], ["O", 0.6084, 0.5585, 0.757], ["Zn", 0.6995, 0.3513, 0.6766], ["O", 0.0403, 0.964, 0.8089], ["O", 0.5795, 0.6979, 0.8255], ["Zn", 0.3191, 0.7287, 0.7928], ["O", 0.7963, 0.6456, 0.7144], ["O", 0.3141, 0.6409, 0.6091], ["Zn", 0.1114, 0.3782, 0.7915], ["Zn", 0.9754, 0.0754, 0.8301], ["Zn", 0.826, 0.0028, 0.6238], ["O", 0.6817, 0.839, 0.6076], ["Zn", 0.9956, 0.8325, 0.6228], ["O", 0.1691, 0.7663, 0.8064], ["Zn", 0.3471, 0.2584, 0.6799], ["O", 0.8331, 0.016, 0.6646], ["O", 0.9724, 0.6892, 0.86], ["O", 0.1658, 0.8254, 0.9626], ["O", 0.3969, 0.3101, 0.9148], ["O", 0.9337, 0.5222, 0.7609], ["O", 0.5604, 0.3322, 0.8676], ["Ge", 0.9715, 0.687, 0.8956], ["Zn", 0.6233, 0.4501, 0.7284], ["Zn", 0.6873, 0.1648, 0.7235], ["Zn", 0.9916, 0.3401, 0.6263], ["O", 0.2994, 0.5741, 0.6952], ["O", 0.6135, 0.6386, 0.905], ["Zn", 0.3323, 0.499, 0.9463], ["Zn", 0.6706, 0.6683, 0.9419], ["O", 0.4318, 0.3969, 0.7096], ["Zn", 0.9932, 0.9965, 0.6703], ["O", 0.7802, 0.9684, 0.8084], ["O", 0.1763, 0.1248, 0.6633], ["Zn", 0.1282, 0.8118, 0.6792], ["Zn", 0.0049, 0.8335, 0.9482], ["O", 0.069, 0.3639, 0.6639], ["O", 0.991, 0.9864, 0.9634], ["O", 0.6481, 0.1895, 0.9059], ["Zn", 0.2049, 0.1876, 0.9369], ["Ge", 0.2228, 0.0066, 0.7325], ["O", 0.3386, 0.174, 0.6092], ["Zn", 0.9745, 0.3704, 0.7405], ["Zn", 0.6553, 0.8792, 0.6828], ["O", 0.332, 0.6668, 0.9637], ["Zn", 0.5149, 0.3587, 0.6294], ["O", 0.1576, 0.3289, 0.6086], ["O", 0.8362, 0.52, 0.9067], ["O", 0.499, 0.2097, 0.6633], ["Zn", 0.4585, 0.5524, 0.6825], ["Zn", 0.268, 0.5645, 0.8869], ["O", 0.1263, 0.7039, 0.9087], ["O", 0.0384, 0.1489, 0.9179], ["O", 0.8399, 0.1714, 0.6075], ["O", 0.1115, 0.8388, 0.7189], ["O", 0.5061, 0.0199, 0.609], ["Zn", 0.2077, 0.9655, 0.8005], ["O", 0.6622, 0.3311, 0.9613], ["Zn", 0.8344, 0.4952, 0.9461], ["Zn", 0.1781, 0.1796, 0.6262], ["Zn", 0.7806, 0.6664, 0.6762], ["O", 0.7133, 0.4996, 0.654], ["Zn", 0.8145, 0.3556, 0.787], ["Zn", 0.7421, 0.3618, 0.8824], ["Zn", 0.4989, 0.4619, 0.8873], ["Zn", 0.0323, 0.3071, 0.9379], ["Ge", 0.4425, 0.0539, 0.682], ["Zn", 0.1612, 0.6292, 0.9417], ["O", 0.8259, 0.659, 0.9617], ["O", 0.9519, 0.8213, 0.9104], ["Ge", 0.4157, 0.5383, 0.8285], ["O", 0.8319, 0.9268, 0.7549], ["Zn", 0.6018, 0.7963, 0.8915], ["O", 0.904, 0.9383, 0.8577], ["O", 0.1663, 0.8359, 0.6086], ["Zn", 0.3197, 0.8483, 0.8957], ["O", 0.5692, 0.0168, 0.6943], ["O", 0.6267, 0.7047, 0.6647], ["Ge", 0.1316, 0.521, 0.6818], ["O", 0.3986, 0.0897, 0.8171], ["O", 0.9676, 0.8142, 0.6624], ["O", 0.2876, 0.5462, 0.8079], ["O", 0.3271, 0.0118, 0.9087], ["O", 0.2996, 0.0271, 0.7644], ["O", 0.5105, 0.5106, 0.6059], ["O", 0.9096, 0.255, 0.7742], ["O", 0.0502, 0.2707, 0.8271], ["Ge", 0.9844, 0.3698, 0.8434], ["Zn", 0.3286, 0.9905, 0.9468], ["O", 0.666, 0.8307, 0.961], ["Zn", 0.4064, 0.9478, 0.8363], ["O", 0.0035, 0.0064, 0.6095], ["O", 0.992, 0.5034, 0.6087], ["Zn", 0.3367, 0.4913, 0.6238], ["Zn", 0.9155, 0.7964, 0.838], ["O", 0.3127, 0.7985, 0.8586], ["Zn", 0.9405, 0.9864, 0.8945], ["O", 0.0477, 0.5215, 0.7126], ["Zn", 0.8476, 0.0088, 0.9439], ["Zn", 0.1725, 0.6717, 0.6239], ["Zn", 0.7043, 0.7324, 0.7372], ["O", 0.4683, 0.4251, 0.8149], ["O", 0.6303, 0.317, 0.7939], ["O", 0.9628, 0.4582, 0.8151], ["Zn", 0.6439, 0.5164, 0.7922], ["O", 0.3814, 0.5105, 0.8635], ["Zn", 0.4995, 0.1201, 0.7804], ["O", 0.182, 0.3227, 0.9637], ["Zn", 0.8259, 0.5018, 0.624], ["O", 0.1059, 0.509, 0.8627], ["O", 0.3381, 0.7493, 0.7543], ["O", 0.6181, 0.9285, 0.8597], ["O", 0.3315, 0.1584, 0.9627], ["O", 0.1871, 0.4784, 0.9212], ["Zn", 0.8827, 0.2071, 0.6779], ["Zn", 0.1321, 0.6781, 0.8438], ["O", 0.83, 0.6722, 0.6077], ["O", 0.609, 0.0593, 0.7571], ["O", 0.3917, 0.4102, 0.6527], ["Ge", 0.6216, 0.8731, 0.8266], ["Zn", 0.2801, 0.3333, 0.7338], ["Zn", 0.2607, 0.5883, 0.7341], ["Zn", 0.6692, 0.174, 0.6245], ["Zn", 0.4612, 0.1867, 0.8959], ["Zn", 0.8716, 0.8566, 0.7872], ["O", 0.7551, 0.9708, 0.9084], ["O", 0.1763, 0.4026, 0.7518], ["O", 0.6951, 0.3358, 0.7152], ["O", 0.5049, 0.9974, 0.9611], ["Zn", 0.6545, 0.6731, 0.6259], ["O", 0.8342, 0.6788, 0.8035], ["Zn", 0.729, 0.094, 0.884], ["Zn", 0.5134, 0.874, 0.7395], ["Zn", 0.9593, 0.0836, 0.7336], ["O", 0.5011, 0.5068, 0.9622]]}, "definitions": "The barrier for holes is the channel's valence edge less the insulator's, and that for electrons is the insulator's conduction edge less the channel's. By our own rule, the glass's valence edge passes over one filled level for every 20 anions, which in oxides usually puts it 0.2 to 0.7 eV under the highest, and with nitrogen can put it further. Its conduction edge passes over up to as many empty levels that are spread over fewer than ten atoms.", "run_times": ["r²SCAN and HSE06 on the channel's crystal (4 atoms): 11 s on 16 vCPUs (Intel Xeon).", "melt, quench and vibrations of the glass with PET-MAD, 6 runs (137 atoms): 3,555 to 3,923 s each on 4 vCPUs (AMD EPYC).", "r²SCAN relaxation of the glass in the DFT code, 6 runs (137 atoms): 162 to 1,329 s each on 16 vCPUs (AMD EPYC, Intel Xeon).", "levels of the glass in the DFT code, once with HSE06 and twice with dielectric-dependent PBE0, 6 runs (137 atoms): 705 to 1,399 s each on 16 vCPUs (AMD EPYC, Intel Xeon).", "melt and quench of the insulator on the channel with PET-MAD, 10 runs (322 atoms): 790 to 1,720 s each on 16 vCPUs (AMD EPYC, Intel Xeon).", "r²SCAN relaxation of the stack in the DFT code, 10 runs (412 atoms): 434 to 1,582 s each on 16 vCPUs (Intel Xeon)."]}